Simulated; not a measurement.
{"formula": "ScNb2Ga2", "space_group": "P4/mbm", "property": "optical response and colour of a metal", "method": {"name": "r²SCAN", "program": "dft", "known_error": "In our tests on 21 metals, its reflectance near 633 nm missed the measured one by 4 percentage points in the median, but by 19 to 28 in copper, TiN and AuAl₂, and in an earlier test by 38 in VN."}, "notes": ["The spectrum is that of independent particles, without local fields or spin–orbit coupling. The free electrons' damping isn't calculated, but taken as 0.1 eV. The transitions between bands are smeared by 0.1 eV, and their lifetimes, which would smooth peaks and dips, are left out.", "A reflectance is a flat surface's at normal incidence, and the colour is that of its mirror reflection in daylight. They and ε are means over polarisations. The film is free-standing and has that mean ε, and the sunlight is AM1.5G. The sphere is far smaller than the wavelength, and a value for a range is a mean over photon energy.", "These are the figures of the magnetic order that is given, and can change much with that order. The plasma energy and colour can be far off if the moments are false.", "The lowest plasmon is taken as the first energy at which ε₁ rises through zero with an ε₂ under 2, or under 5 if that zero is sharp. The strongest peak of energy loss can lie far higher. Over 8 eV ε₁ often grazes zero, so the plasmon can be many eV wide, and another zero could have counted. Its energy hasn't been tested against measurement."], "caution": "The crystal's structure or ground state is in some doubt; see the notes after the results.", "structure": {"cell": {"a": 7.09, "c": 3.506}, "sites": [["Sc", "2a", 0, 0, 0], ["Nb", "4h", 0.1717, 0.6717, 0.5], ["Ga", "4g", 0.3742, 0.8742, 0]], "relaxed_in": "r²SCAN", "starting_structure": "a calculated one from the Alexandria database"}, "values": {"unscreened_plasma_energy_of_free_electrons_eV": 3.37, "least_unscreened_plasma_energy_over_polarisations_eV": 2.65, "polarisation_of_plasmon_and_onset": "along c", "lowest_plasmon_eV": 17.19, "interband_onset_eV": null, "reflectance_percent": {"450 nm": 45, "550 nm": 45, "633 nm": 46, "650 nm": 47}, "permittivity_at_633_nm": {"ε1": 3.6, "ε2": 15}, "interband_ε2": {"0.5 eV": 48, "0.75 eV": 31, "1 eV": 27, "1.25 eV": 21, "1.5 eV": 22, "2 eV": 15, "3 eV": 15, "5 eV": 10}, "colour_CIELAB": {"L*": 73, "a*": 2, "b*": 0, "C*": 2}, "sunlight_absorbed_by_an_opaque_piece_percent": 48, "daylight_through_a_10_nm_film_percent": 29, "width_of_hyperbolic_range_eV": 0.0, "absorption_of_a_small_sphere_in_water_um2_per_um3": {"400 to 700 nm": 14, "700 to 1350 nm": 6.0}, "mean_interband_ε2_from_800_to_2500_nm": 28}, "ground_state": {"method": "r²SCAN", "program": "dft", "energy_above_hull_meV_per_atom": 113, "magnetic_order": "ferromagnetic"}, "notes_on_the_results": {"notes": ["The free electrons' plasma energy is 3.37 eV (2.6 across c and 4.5 along c). The plasmon is given for light polarised along c, where the crystal conducts best. That polarisation's ε₁ first rises through zero at 1.14 eV, but with an ε₂ of 16 that is too damped to count as a plasmon. The lowest zero that is sharp, or has little loss, is the plasmon at 17.19 eV.", "Up to 8 eV, the mean ε₂ of the transitions between bands has a local peak of 9.2 at 7.3 eV. For light polarised along c, the ε₂ of the transitions between bands is already over 1 at 0.3 eV, the lowest energy that is looked at, so no onset is given. A clear window, in which it stays under 1 just above the plasmon, is looked for only where the plasmon lies under 5 eV.", "At 633 nm, by axis, ε is 5.5 + 16i across c and −0.31 + 14i along c. Depending on the polarisation, it reflects 45% across c and 48% along c, a contrast of 3 points.", "The absorption of a small sphere of it in water has no strong, clear peak between 0.5 and 5 eV, but rises to 48 μm² per μm³ by 5 eV. The sphere's plasmon needs ε₁ near −3.5 and a small ε₂.", "From 3.97 eV to 4.70 eV, ε₁ is negative for one polarisation and positive for another, and that is the widest of several such stretches. But to count as hyperbolic it has to be larger in size than ε₂ in both, and no such range is 0.05 eV wide. Within that stretch it comes nearest at 4.47 eV, where ε is −0.83 + 10i across c and 1.1 + 13i along c.", "The remaining notes are on the crystal's structure and ground state.", "DFT often gives a metal weak moments that the real one lacks, so this one's may not be real."]}, "run_times": {"this_property": ["r²SCAN single point with independent-particle optics (10 atoms, 504 k-points, 252-point k-mesh for the optics, 149 bands, k·p interpolation between the k-points, spin-polarised): 54 s on 16 vCPUs (AMD EPYC)."]}}